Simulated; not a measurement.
{"formula": "C10H14O2", "space_group": "P2_1/c", "property": "spin–orbit splittings at the band edges", "method": {"name": "r²SCAN with spin–orbit coupling", "program": "dft", "known_error": "In our tests on 11 semiconductors with no atom heavier than tellurium, r²SCAN's split-off energies were typically 5% under the measured ones (in Carrier and Wei, arXiv:cond-mat/0403409), while its gaps are usually too narrow, and its spin splittings have had only one test against measurement (Sakano et al., arXiv:1205.3005)."}, "notes": ["The bands, and so the gap, were made self-consistent with spin–orbit coupling, with no atom moved.", "The crystal has an inversion, which with time reversal keeps every level twofold, so no band's spins are split.", "Coordinates of k are in the reciprocal axes of the conventional cell.", "The remaining notes are on the crystal's structure and ground state.", "In a crystal of molecules, the gap in r²SCAN+rVV10 was typically 35 to 45% narrower than by G₀W₀ in our tests."], "values": {"r²SCAN_gap_without_the_coupling_eV": 3.6, "r²SCAN_gap_with_the_coupling_eV": 3.6, "valence_top_at": "zone-boundary point k = (0, 0.5, 0.5)", "conduction_bottom_at": "zone-boundary point k = (0.5, 0, 0)", "valence_spin_splitting_meV": 0, "valence_spin_splitting_coefficient_α_eV_Å": 0, "conduction_spin_splitting_meV": 0, "conduction_spin_splitting_coefficient_α_eV_Å": 0}, "structure": {"cell": {"a": 6.361, "b": 8.733, "c": 9.098, "beta": 121.42}, "sites": [["C", "4e", 0.0372, 0.2456, 0.2581], ["C", "4e", 0.314, 0.582, 0.3632], ["C", "4e", 0.3445, 0.5919, 0.5261], ["C", "4e", 0.4294, 0.0239, 0.6584], ["C", "4e", 0.4694, 0.0103, 0.8352], ["H", "4e", 0.0549, 0.6582, 0.8297], ["H", "4e", 0.1311, 0.1761, 0.2092], ["H", "4e", 0.1711, 0.2111, 0.8855], ["H", "4e", 0.2264, 0.6645, 0.5491], ["H", "4e", 0.2398, 0.0578, 0.5645], ["H", "4e", 0.4585, 0.5858, 0.1137], ["H", "4e", 0.4456, 0.6082, 0.8434], ["O", "4e", 0.132, 0.656, 0.2209]], "relaxed_in": "r²SCAN+rVV10", "starting_structure": "a measured one from the Crystallography Open Database"}, "ground_state": {"method": "r²SCAN+rVV10", "program": "dft", "energy_above_hull_meV_per_atom": 160, "magnetic_order": "none"}, "notes_on_the_results": {"notes": ["Without the coupling, neither edge is a threefold level that lies clear of the other bands, so no split-off energy is given.", "The remaining notes are on the crystal's structure and ground state.", "Its volume ends 5% smaller than in the measured structure from which it began. The calculation leaves out thermal and zero-point expansion."]}, "run_times": {"this_property": ["r²SCAN single point, 2 runs (52 atoms): 5 s (24 k-points) and 9 s (90 k-points) on 16 vCPUs (Intel Xeon).", "r²SCAN single point with band energies, 3 runs (52 atoms, 24 k-points): from 5 s (bands at 20 k-points) to 19 s (bands at 42 k-points) on 16 vCPUs, summing to 43 s.", "r²SCAN+SOC single point with band energies (52 atoms, 24 k-points, with a search for the band edges over many further k-points): 18 s on 16 vCPUs (Intel Xeon).", "Together these used 20 vCPU-minutes."]}}